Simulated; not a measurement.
{"formula": "RbMnInCl4", "space_group": "P2_1/m", "property": "effective masses", "method": {"name": "r²SCAN+U+rVV10 without spin–orbit coupling or phonons, as the bare bands' conductivity masses, averaged over each edge's carriers at 300 K", "program": "The DFT code and BoltzTraP2 26.3.1", "known_error": "We have no test on magnets, whose masses depend strongly on the functional and the U."}, "notes": ["A carrier's mass is the harmonic mean over directions.", "The distance to the next band is the least at one k-point, among the states within 0.1 eV of the edge.", "Spin–orbit coupling on its heavy atoms can change the masses markedly.", "The moments are held in their order, which a real crystal may have lost at 300 K. Another order, even of nearly the same energy, can halve or double a heavy mass.", "These masses can depend strongly on the U, and with the same U two codes differed by a quarter in one of our tests. Real carriers in such a crystal may hop as small polarons, which are left out.", "Coordinates of k are in the reciprocal axes of the conventional cell.", "The remaining notes are on the crystal's structure and ground state.", "In our tests on five chlorides and bromides, the gap in r²SCAN with a U was up to 1.5 eV too narrow.", "r²SCAN+U+rVV10 can choose the wrong magnetic order, or give one to a crystal that really has none."], "caution": "The crystal's structure or ground state is in some doubt; see the notes after the results.", "structure": {"cell": {"a": 6.463, "b": 7.086, "c": 9.871, "beta": 114.56}, "sites": [["Rb", "2e", 0.1416, 0.25, 0.4087], ["Mn", "2e", 0.7165, 0.25, 0.7881], ["In", "2e", 0.3719, 0.25, 1.0275], ["Cl", "2e", 0.9325, 0.25, 0.0512], ["Cl", "2e", 0.9648, 0.25, 0.6714], ["Cl", "4f", 0.5219, 0.0159, 0.2961]], "relaxed_in": "r²SCAN+U+rVV10 (U = 1.7 eV on Mn)", "starting_structure": "a calculated one from the Alexandria database"}, "values": {"electron_mass_mₑ": 1.3, "electron_masses_by_direction_mₑ": {"at 6° from a": 0.74, "along b": 1.7, "at 6° from the normal to the ab plane": 2.9}, "electron_density_of_states_mass_mₑ": 2.1, "effective_density_of_conduction_states_at_300_K_per_cm3": 7.6e+19, "conduction_bottom_at": "near k = (0.5, 0.13, 0)", "distance_to_the_next_conduction_band_of_its_spin_eV": 0.56, "hole_mass_mₑ": 2.3, "hole_masses_by_direction_mₑ": {"at 9° from a": 1.0, "at 9° from the normal to the ab plane": 5.1, "along b": 6.1}, "hole_density_of_states_mass_mₑ": 3.8, "effective_density_of_valence_states_at_300_K_per_cm3": 1.9e+20, "valence_top_at": "near k = (0.5, 0.13, 0)", "distance_to_the_next_valence_band_of_its_spin_eV": 0.04}, "ground_state": {"method": "r²SCAN+U+rVV10", "program": "dft", "energy_above_hull_meV_per_atom": 61, "magnetic_order": "antiferromagnetic"}, "notes_on_the_results": {"notes": ["The remaining notes are on the crystal's structure and ground state.", "The crystal's relaxation moved far from the starting structure."]}, "run_times": {"this_property": ["r²SCAN+U+rVV10 single point with band energies, 6 runs (14 atoms, 90 k-points, spin-polarised): from 17 s (bands at 2 k-points) to 93 s (bands at 320 k-points) on 16 vCPUs, summing to 5.8 min.", "BoltzTraP2, band interpolation and Boltzmann transport (14 atoms, 8 bands, 513 irreducible k-points): 5 s on 4 vCPUs (AMD EPYC).", "Together these used 93 vCPU-minutes."]}}